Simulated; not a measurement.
{"material": "Cd on 6H-SiC(000-1)", "family": "contacts to silicon carbide", "design": {"semiconductor": "6H-SiC", "face": "(000-1)", "contact": "Cd"}, "name": "Cd on 6H-SiC(000-1)", "semiconductor": "6H-SiC", "semiconductor_face": "(000-1)", "contact": "Cd", "contact_structure": "hcp", "contact_space_group": "P6_3/mmc", "spin": "none, so any magnetic order is left out", "terminating_element": null, "segregated_element": null, "method": "Periodic cells of alternating semiconductor and contact, each with two interfaces and its own orientation of the contact, which takes the strain. The learned potential PET-MAD chose each cell's endings and arrangement. Our DFT code then relaxed all but the semiconductor's middle in r²SCAN (PAW, 480 eV). A barrier joins r²SCAN's Fermi level to the bulk's HSE06 band edges through the electrostatic potential in that middle, with spin–orbit coupling in the valence edge. It is the named face's, and the interface energy is the mean of that face's and the opposite one's. The interface energy is against the bulk semiconductor and the strained contact, whose strain energy is the learned potential's, at the chemical potentials given, which are in the middle of any range that is left free, and against the pure element for any added atoms. That with no reservoir has each cell at the potentials that favour it least, of those that the two crystals allow. A relaxation has settled once its forces are under 0.12 eV/Å and the next step promises under 0.03 eV, or once they are under 0.35 eV/Å and two steps have gained under 0.03 eV.", "check_against_measurements": {"summary": "This method failed its comparison with measurements on such contacts. Against 8 published barriers of cleanly laid or reacted contacts on bare 6H-SiC, it was 0.39 eV off (root mean square), and 0.18 eV too high on average. Seven more, on oxygen-covered 3C-SiC, were 0.71 eV too low. Over all 15, the difference between two contacts was 0.51 eV off, which is worse than the 0.41 eV of predicting none, and had the right sign in only 12 of 23 pairs that differ by 0.2 eV or more. Most compounds, and interface energies, are unchecked. The calculated gaps are 0.11 to 0.14 eV under the measured ones in Hara's thesis (Kyoto University). So these values are this method's, and aren't known to be a real contact's.", "properties": {}}, "notes": ["on this polar face the barrier is rough, as the potential's slope in the semiconductor's middle is followed in a straight line to the face", "every interface is clean and at 0 K; the search lets the outer 3 to 4 Å of each crystal mix, which for a reactive metal can take up most or all of the contact, as that may be only 11 Å thick", "the search is short and can miss the lowest arrangement, and the barriers have no image lowering or band bending", "the k-mesh is shifted to leave out the zone's centre, so states at a band's very edge aren't sampled; a negative barrier means that the Fermi level lies in the band, and its size is rough", "VASP supplied the band edges' small steps from the k-mesh to the true extrema, and the spin–orbit shift", "the search could add or remove outer atoms, so the element that meets the contact needn't be the one that usually ends this face"], "caution": "Some of these results are doubtful; see the notes after them.", "electron_barrier_eV": 2.48, "hole_barrier_eV": 0.43, "hse06_band_gap_eV": 2.91, "interface_energy_J_per_m2": 1.66, "interface_energy_with_no_reservoir_J_per_m2": 1.66, "values_are": "means over the cells", "cells_without_a_result": 0, "barrier_standard_error_eV": 0.19, "barrier_standard_error_is": "from the 0.27 eV by which such a contact's cells usually scatter", "chemical_potentials_against_the_elements_eV": {"Si": -0.36, "C": -0.36, "Cd": 0.0}, "cells": [{"contact_face": "(0001)", "contact_strains_percent": [3.8, 3.8], "area_angstrom2": 24.6, "formula": "C27Cd21Si27", "electron_barrier_eV": 2.45, "hole_barrier_eV": 0.46, "interface_energy_J_per_m2": 1.57, "rough_electron_barrier_at_the_opposite_face_eV": 1.08, "k_mesh": [6, 6, 1], "largest_force_eV_per_angstrom": 0.051, "relaxation_settled": true, "thickest_mixed_layer_angstrom": 0.0, "contact_atoms": 21, "contact_atoms_over_3.6_angstrom_from_the_semiconductors": 15, "structure_from_the_learned_potential": {"lattice_angstrom": [[4.615, 2.664, 0.0], [-4.615, 2.664, 0.0], [1.524, -0.902, 40.683]], "species": ["Cd", "Cd", "Cd", "Cd", "Cd", "Cd", "Si", "Si", "Si", "C", "C", "C", "Si", "Si", "Si", "C", "C", "C", "Si", "Si", "Si", "C", "C", "C", "Si", "Si", "Si", "C", "C", "C", "Si", "Si", "Si", "C", "C", "C", "Si", "Si", "Si", "C", "C", "C", "Si", "Si", "Si", "C", "C", "C", "Si", "Si", "Si", "C", "C", "C", "Si", "Si", "Si", "C", "C", "C", "Cd", "Cd", "Cd", "Cd", "Cd", "Cd", "Cd", "Cd", "Cd", "Cd", "Cd", "Cd", "Cd", "Cd", "Cd"], "cartesian_positions_angstrom": [[-0.007, 5.325, -15.485], [-1.545, 2.66, -15.485], [1.532, 2.66, -15.485], [1.527, 4.437, -13.018], [-1.55, 4.437, -13.018], [-0.011, 1.772, -13.018], [1.539, 4.443, -10.389], [3.078, 1.778, -10.388], [0.001, 1.778, -10.389], [1.539, 0.891, -9.758], [3.077, 3.555, -9.758], [0.001, 3.555, -9.758], [-3.076, 3.555, -7.869], [3.077, 3.555, -7.869], [0.0, 3.555, -7.869], [1.539, 2.667, -7.25], [-1.538, 2.666, -7.25], [0.001, 5.331, -7.25], [-1.537, 2.666, -5.351], [0.001, 0.001, -5.351], [1.54, 2.665, -5.351], [1.539, 0.888, -4.722], [-1.538, 0.889, -4.722], [0.001, 3.553, -4.722], [1.538, 0.888, -2.831], [-1.538, 0.888, -2.831], [0.0, 3.553, -2.831], [0.0, 1.776, -2.204], [1.538, 4.441, -2.204], [-1.538, 4.441, -2.204], [0.0, 1.776, -0.317], [1.538, 4.441, -0.317], [-1.538, 4.441, -0.317], [-1.538, 2.664, 0.307], [0.0, 0.0, 0.307], [1.538, 2.664, 0.307], [-1.538, 2.664, 2.2], [0.0, 0.0, 2.2], [1.538, 2.664, 2.2], [0.0, 1.776, 2.831], [1.538, 4.441, 2.831], [-1.538, 4.441, 2.831], [0.0, 1.775, 4.729], [1.538, 4.438, 4.729], [-1.539, 4.439, 4.729], [1.538, 0.885, 5.345], [-1.538, 0.886, 5.345], [-0.001, 3.551, 5.347], [1.538, 0.884, 7.254], [-1.539, 0.884, 7.254], [-0.0, 3.549, 7.255], [-1.539, 2.66, 7.855], [1.538, 2.66, 7.855], [-0.001, -0.003, 7.855], [-1.538, 2.66, 9.788], [1.538, 2.66, 9.788], [-4.615, 2.659, 9.788], [-1.538, 0.883, 10.339], [-3.077, 3.548, 10.339], [0.0, 3.548, 10.34], [3.079, 3.539, 12.58], [-3.075, 3.539, 12.58], [0.002, 3.539, 12.58], [1.535, 4.428, 15.012], [-1.542, 4.428, 15.012], [-0.003, 1.763, 15.012], [-0.005, 3.54, 17.544], [-3.082, 3.54, 17.544], [3.071, 3.54, 17.544], [-1.551, 4.425, 20.106], [-0.012, 1.761, 20.106], [1.526, 4.425, 20.106], [-0.014, 3.537, 22.665], [-3.09, 3.537, 22.665], [3.063, 3.537, 22.665]]}, "structure_relaxed_in_r2scan": {"lattice_angstrom": [[4.615, 2.664, 0.0], [-4.615, 2.664, 0.0], [1.531, -0.877, 40.594]], "species": ["Cd", "Cd", "Cd", "Cd", "Cd", "Cd", "Si", "Si", "Si", "C", "C", "C", "Si", "Si", "Si", "C", "C", "C", "Si", "Si", "Si", "C", "C", "C", "Si", "Si", "Si", "C", "C", "C", "Si", "Si", "Si", "C", "C", "C", "Si", "Si", "Si", "C", "C", "C", "Si", "Si", "Si", "C", "C", "C", "Si", "Si", "Si", "C", "C", "C", "Si", "Si", "Si", "C", "C", "C", "Cd", "Cd", "Cd", "Cd", "Cd", "Cd", "Cd", "Cd", "Cd", "Cd", "Cd", "Cd", "Cd", "Cd", "Cd"], "cartesian_positions_angstrom": [[-0.004, 5.312, -15.463], [-1.543, 2.648, -15.463], [1.534, 2.648, -15.463], [1.536, 4.425, -12.999], [-1.541, 4.425, -12.999], [-0.002, 1.761, -12.999], [1.538, 4.445, -10.389], [3.076, 1.781, -10.388], [-0.001, 1.781, -10.389], [1.538, 0.894, -9.769], [3.076, 3.559, -9.769], [-0.0, 3.559, -9.769], [-3.077, 3.557, -7.87], [3.076, 3.558, -7.87], [-0.0, 3.558, -7.87], [1.538, 2.669, -7.253], [-1.538, 2.669, -7.252], [-0.0, 5.334, -7.252], [-1.538, 2.666, -5.351], [-0.0, 0.002, -5.351], [1.538, 2.666, -5.351], [1.538, 0.89, -4.727], [-1.538, 0.89, -4.727], [0.0, 3.554, -4.727], [1.538, 0.888, -2.831], [-1.538, 0.888, -2.831], [0.0, 3.553, -2.831], [0.0, 1.776, -2.204], [1.538, 4.441, -2.204], [-1.538, 4.441, -2.204], [0.0, 1.776, -0.317], [1.538, 4.441, -0.317], [-1.538, 4.441, -0.317], [-1.538, 2.664, 0.307], [0.0, 0.0, 0.307], [1.538, 2.664, 0.307], [-1.538, 2.664, 2.2], [0.0, 0.0, 2.2], [1.538, 2.664, 2.2], [0.0, 1.776, 2.831], [1.538, 4.441, 2.831], [-1.538, 4.441, 2.831], [-0.0, 1.776, 4.726], [1.538, 4.441, 4.726], [-1.539, 4.441, 4.726], [1.538, 0.888, 5.347], [-1.538, 0.888, 5.347], [-0.0, 3.553, 5.347], [1.538, 0.889, 7.246], [-1.539, 0.888, 7.246], [-0.001, 3.553, 7.247], [-1.539, 2.664, 7.857], [1.538, 2.665, 7.857], [-0.0, 0.001, 7.857], [-1.539, 2.663, 9.776], [1.537, 2.663, 9.776], [-4.616, 2.663, 9.776], [-1.539, 0.887, 10.331], [-3.078, 3.551, 10.331], [-0.001, 3.551, 10.332], [3.076, 3.542, 12.563], [-3.078, 3.542, 12.563], [-0.001, 3.542, 12.563], [1.535, 4.428, 15.02], [-1.542, 4.428, 15.02], [-0.004, 1.763, 15.02], [-0.007, 3.533, 17.541], [-3.083, 3.533, 17.542], [3.07, 3.533, 17.541], [-1.549, 4.428, 20.08], [-0.01, 1.763, 20.08], [1.528, 4.428, 20.08], [-0.011, 3.532, 22.615], [-3.088, 3.532, 22.615], [3.066, 3.532, 22.615]]}}, {"contact_face": "(0001)", "contact_strains_percent": [3.8, 3.8], "area_angstrom2": 57.4, "formula": "C63Cd49Si63", "electron_barrier_eV": 2.51, "hole_barrier_eV": 0.4, "interface_energy_J_per_m2": 1.75, "rough_electron_barrier_at_the_opposite_face_eV": 1.01, "k_mesh": [4, 4, 1], "largest_force_eV_per_angstrom": 0.056, "relaxation_settled": true, "thickest_mixed_layer_angstrom": 0.0, "contact_atoms": 49, "contact_atoms_over_3.6_angstrom_from_the_semiconductors": 35, "structure_from_the_learned_potential": {"lattice_angstrom": [[6.153, 5.329, 0.0], [-7.692, 2.664, 0.0], [-2.245, -2.139, 41.16]], "species": ["Cd", "Cd", "Cd", "Cd", "Cd", "Cd", "Cd", "Cd", "Cd", "Cd", "Cd", "Cd", "Cd", "Cd", "Si", "Si", "Si", "Si", "Si", "Si", "Si", "C", "C", "C", "C", "C", "C", "C", "Si", "Si", "Si", "Si", "Si", "Si", "Si", "C", "C", "C", "C", "C", "C", "C", "Si", "Si", "Si", "Si", "Si", "Si", "Si", "C", "C", "C", "C", "C", "C", "C", "Si", "Si", "Si", "Si", "Si", "Si", "Si", "C", "C", "C", "C", "C", "C", "C", "Si", "Si", "Si", "Si", "Si", "Si", "Si", "C", "C", "C", "C", "C", "C", "C", "Si", "Si", "Si", "Si", "Si", "Si", "Si", "C", "C", "C", "C", "C", "C", "C", "Si", "Si", "Si", "Si", "Si", "Si", "Si", "C", "C", "C", "C", "C", "C", "C", "Si", "Si", "Si", "Si", "Si", "Si", "Si", "C", "C", "C", "C", "C", "C", "C", "Si", "Si", "Si", "Si", "Si", "Si", "Si", "C", "C", "C", "C", "C", "C", "C", "Cd", "Cd", "Cd", "Cd", "Cd", "Cd", "Cd", "Cd", "Cd", "Cd", "Cd", "Cd", "Cd", "Cd", "Cd", "Cd", "Cd", "Cd", "Cd", "Cd", "Cd", "Cd", "Cd", "Cd", "Cd", "Cd", "Cd", "Cd", "Cd", "Cd", "Cd", "Cd", "Cd", "Cd", "Cd"], "cartesian_positions_angstrom": [[-1.671, 4.627, -15.816], [-2.035, 1.568, -15.677], [-4.485, 3.396, -15.673], [3.559, 3.794, -15.636], [0.784, 2.771, -15.623], [1.194, 5.8, -15.601], [-1.291, 7.67, -15.573], [-0.041, 1.737, -13.047], [0.01, 7.08, -13.039], [1.537, 4.4, -13.05], [-4.628, 4.458, -13.033], [-3.124, 1.772, -13.036], [4.62, 4.432, -13.032], [-1.545, 4.407, -13.0], [0.004, 7.105, -10.394], [1.542, 4.44, -10.397], [-4.614, 4.447, -10.39], [-0.002, 1.775, -10.394], [-3.08, 1.778, -10.39], [4.618, 4.444, -10.391], [-1.536, 4.442, -10.376], [-6.152, 3.554, -9.763], [-1.539, 0.892, -9.76], [1.538, 6.216, -9.761], [3.079, 3.557, -9.76], [-3.078, 3.555, -9.757], [0.004, 3.552, -9.76], [-1.536, 6.221, -9.757], [-6.153, 3.554, -7.872], [-1.538, 0.891, -7.87], [1.538, 6.218, -7.87], [3.078, 3.556, -7.87], [-3.077, 3.554, -7.867], [-1.538, 6.22, -7.867], [0.002, 3.554, -7.869], [1.54, 2.666, -7.251], [6.154, 5.332, -7.25], [3.077, 5.331, -7.25], [0.0, 5.33, -7.25], [-4.615, 2.665, -7.251], [-3.076, 5.331, -7.25], [-1.537, 2.666, -7.25], [-4.614, 2.665, -5.351], [-3.075, 5.33, -5.35], [-1.538, 2.666, -5.351], [0.002, 5.33, -5.35], [0.001, 0.001, -5.351], [1.54, 2.665, -5.35], [3.078, 5.33, -5.351], [-6.152, 3.553, -4.722], [3.077, 3.553, -4.722], [-3.077, 3.553, -4.722], [-1.537, 6.217, -4.722], [-1.538, 0.889, -4.722], [0.001, 3.553, -4.722], [1.54, 6.217, -4.722], [-6.153, 3.553, -2.831], [3.077, 3.553, -2.831], [-3.077, 3.553, -2.831], [-1.538, 6.217, -2.831], [-1.538, 0.888, -2.831], [0.0, 3.553, -2.831], [1.538, 6.217, -2.831], [0.0, 1.776, -2.204], [1.538, 4.441, -2.204], [-4.615, 4.441, -2.204], [4.615, 4.441, -2.204], [-3.077, 1.776, -2.204], [-1.538, 4.441, -2.204], [0.0, 7.105, -2.204], [0.0, 1.776, -0.317], [1.538, 4.441, -0.317], [-4.615, 4.441, -0.317], [4.615, 4.441, -0.317], [-3.077, 1.776, -0.317], [-1.538, 4.441, -0.317], [0.0, 7.105, -0.317], [-4.615, 2.664, 0.307], [-3.077, 5.329, 0.307], [-1.538, 2.664, 0.307], [0.0, 5.329, 0.307], [0.0, 0.0, 0.307], [1.538, 2.664, 0.307], [3.077, 5.329, 0.307], [-4.615, 2.664, 2.2], [-3.077, 5.329, 2.2], [-1.538, 2.664, 2.2], [0.0, 5.329, 2.2], [0.0, 0.0, 2.2], [1.538, 2.664, 2.2], [3.077, 5.329, 2.2], [0.0, 1.776, 2.831], [1.538, 4.441, 2.831], [-4.615, 4.441, 2.831], [4.615, 4.441, 2.831], [-3.077, 1.776, 2.831], [-1.538, 4.441, 2.831], [0.0, 7.105, 2.831], [-0.0, 1.774, 4.729], [1.538, 4.439, 4.729], [-4.615, 4.439, 4.729], [4.615, 4.439, 4.729], [-3.077, 1.774, 4.73], [-1.538, 4.439, 4.729], [-0.0, 7.103, 4.73], [-6.154, 3.551, 5.347], [3.076, 3.551, 5.347], [-3.077, 3.55, 5.347], [-1.539, 6.215, 5.347], [-1.539, 0.886, 5.347], [-0.0, 3.55, 5.347], [1.538, 6.215, 5.347], [-1.538, 6.213, 7.254], [-6.154, 3.549, 7.254], [1.538, 6.214, 7.255], [3.076, 3.549, 7.255], [-3.076, 3.55, 7.254], [-1.539, 0.884, 7.255], [-0.001, 3.549, 7.254], [-3.077, 5.326, 7.854], [1.537, 2.661, 7.855], [-1.539, 2.66, 7.856], [-4.615, 2.661, 7.855], [3.076, 5.325, 7.855], [-7.692, 2.66, 7.855], [0.0, 5.325, 7.856], [-3.077, 5.325, 9.788], [1.538, 2.66, 9.789], [-1.538, 2.66, 9.79], [-4.616, 2.66, 9.788], [3.076, 5.325, 9.789], [-0.0, -0.005, 9.788], [-0.0, 5.324, 9.79], [3.077, 3.549, 10.338], [-3.077, 3.548, 10.336], [-6.154, 3.548, 10.337], [-1.538, 0.884, 10.34], [-1.539, 6.212, 10.34], [0.001, 3.547, 10.343], [1.538, 6.213, 10.341], [-3.081, 3.537, 12.575], [3.077, 3.542, 12.583], [-6.157, 3.549, 12.581], [-1.527, 6.207, 12.586], [-1.538, 0.866, 12.587], [-0.006, 3.544, 12.593], [1.539, 6.195, 12.59], [-4.618, 4.451, 14.998], [-1.546, 4.377, 15.037], [4.66, 4.398, 15.061], [-3.115, 1.754, 15.031], [1.567, 4.444, 15.091], [-0.03, 7.122, 15.051], [-0.02, 1.781, 15.074], [-1.723, 5.334, 17.774], [0.695, 3.329, 17.707], [1.212, 6.411, 17.641], [-4.548, 4.115, 17.865], [3.531, 4.498, 17.762], [-2.094, 2.275, 17.718], [0.273, 0.301, 17.678], [-0.598, 6.674, 20.307], [1.81, 4.753, 20.309], [-3.886, 2.46, 20.319], [-3.454, 5.532, 20.406], [-1.48, 0.575, 20.336], [-1.033, 3.632, 20.34], [1.359, 1.708, 20.36], [-1.718, 5.258, 22.975], [0.711, 3.366, 22.942], [1.148, 6.394, 22.856], [-4.583, 4.148, 22.922], [3.585, 4.522, 22.966], [-2.126, 2.234, 22.895], [0.272, 0.302, 22.94]]}, "structure_relaxed_in_r2scan": {"lattice_angstrom": [[6.153, 5.329, 0.0], [-7.692, 2.664, 0.0], [-2.263, -2.24, 41.15]], "species": ["Cd", "Cd", "Cd", "Cd", "Cd", "Cd", "Cd", "Cd", "Cd", "Cd", "Cd", "Cd", "Cd", "Cd", "Si", "Si", "Si", "Si", "Si", "Si", "Si", "C", "C", "C", "C", "C", "C", "C", "Si", "Si", "Si", "Si", "Si", "Si", "Si", "C", "C", "C", "C", "C", "C", "C", "Si", "Si", "Si", "Si", "Si", "Si", "Si", "C", "C", "C", "C", "C", "C", "C", "Si", "Si", "Si", "Si", "Si", "Si", "Si", "C", "C", "C", "C", "C", "C", "C", "Si", "Si", "Si", "Si", "Si", "Si", "Si", "C", "C", "C", "C", "C", "C", "C", "Si", "Si", "Si", "Si", "Si", "Si", "Si", "C", "C", "C", "C", "C", "C", "C", "Si", "Si", "Si", "Si", "Si", "Si", "Si", "C", "C", "C", "C", "C", "C", "C", "Si", "Si", "Si", "Si", "Si", "Si", "Si", "C", "C", "C", "C", "C", "C", "C", "Si", "Si", "Si", "Si", "Si", "Si", "Si", "C", "C", "C", "C", "C", "C", "C", "Cd", "Cd", "Cd", "Cd", "Cd", "Cd", "Cd", "Cd", "Cd", "Cd", "Cd", "Cd", "Cd", "Cd", "Cd", "Cd", "Cd", "Cd", "Cd", "Cd", "Cd", "Cd", "Cd", "Cd", "Cd", "Cd", "Cd", "Cd", "Cd", "Cd", "Cd", "Cd", "Cd", "Cd", "Cd"], "cartesian_positions_angstrom": [[-1.677, 4.702, -15.794], [-2.005, 1.608, -15.641], [-4.448, 3.416, -15.637], [3.557, 3.816, -15.586], [0.782, 2.814, -15.593], [1.212, 5.837, -15.563], [-1.272, 7.724, -15.548], [-0.068, 1.734, -13.037], [0.052, 7.092, -13.02], [1.56, 4.408, -13.025], [-4.635, 4.522, -13.006], [-3.145, 1.791, -13.011], [4.688, 4.446, -13.007], [-1.521, 4.414, -12.982], [0.002, 7.094, -10.397], [1.536, 4.431, -10.392], [-4.62, 4.443, -10.388], [-0.009, 1.763, -10.403], [-3.087, 1.767, -10.386], [4.614, 4.433, -10.39], [-1.541, 4.431, -10.369], [-6.157, 3.544, -9.78], [-1.546, 0.88, -9.772], [1.534, 6.204, -9.768], [3.076, 3.55, -9.766], [-3.084, 3.545, -9.771], [-0.0, 3.538, -9.774], [-1.538, 6.21, -9.77], [-6.156, 3.546, -7.876], [-1.543, 0.881, -7.873], [1.535, 6.209, -7.87], [3.076, 3.548, -7.869], [-3.081, 3.546, -7.869], [-1.539, 6.211, -7.87], [-0.001, 3.544, -7.871], [1.538, 2.657, -7.256], [6.151, 5.324, -7.257], [3.074, 5.324, -7.252], [-0.002, 5.321, -7.254], [-4.62, 2.658, -7.257], [-3.077, 5.323, -7.255], [-1.541, 2.658, -7.256], [-4.616, 2.662, -5.352], [-3.078, 5.326, -5.352], [-1.539, 2.66, -5.352], [-0.001, 5.325, -5.351], [-0.001, -0.003, -5.353], [1.538, 2.661, -5.352], [3.075, 5.326, -5.351], [-6.154, 3.55, -4.728], [3.076, 3.55, -4.727], [-3.077, 3.55, -4.728], [-1.539, 6.214, -4.728], [-1.539, 0.885, -4.728], [-0.001, 3.549, -4.728], [1.537, 6.215, -4.727], [-6.153, 3.553, -2.831], [3.077, 3.553, -2.831], [-3.077, 3.553, -2.831], [-1.538, 6.217, -2.831], [-1.538, 0.888, -2.831], [0.0, 3.553, -2.831], [1.538, 6.217, -2.831], [0.0, 1.776, -2.204], [1.538, 4.441, -2.204], [-4.615, 4.441, -2.204], [4.615, 4.441, -2.204], [-3.077, 1.776, -2.204], [-1.538, 4.441, -2.204], [0.0, 7.105, -2.204], [0.0, 1.776, -0.317], [1.538, 4.441, -0.317], [-4.615, 4.441, -0.317], [4.615, 4.441, -0.317], [-3.077, 1.776, -0.317], [-1.538, 4.441, -0.317], [0.0, 7.105, -0.317], [-4.615, 2.664, 0.307], [-3.077, 5.329, 0.307], [-1.538, 2.664, 0.307], [0.0, 5.329, 0.307], [0.0, 0.0, 0.307], [1.538, 2.664, 0.307], [3.077, 5.329, 0.307], [-4.615, 2.664, 2.2], [-3.077, 5.329, 2.2], [-1.538, 2.664, 2.2], [0.0, 5.329, 2.2], [0.0, 0.0, 2.2], [1.538, 2.664, 2.2], [3.077, 5.329, 2.2], [0.0, 1.776, 2.831], [1.538, 4.441, 2.831], [-4.615, 4.441, 2.831], [4.615, 4.441, 2.831], [-3.077, 1.776, 2.831], [-1.538, 4.441, 2.831], [0.0, 7.105, 2.831], [0.0, 1.775, 4.724], [1.538, 4.439, 4.725], [-4.615, 4.44, 4.724], [4.616, 4.44, 4.725], [-3.077, 1.775, 4.724], [-1.538, 4.44, 4.724], [0.0, 7.104, 4.724], [-6.153, 3.551, 5.345], [3.077, 3.551, 5.344], [-3.077, 3.551, 5.345], [-1.538, 6.215, 5.345], [-1.538, 0.887, 5.345], [0.0, 3.551, 5.345], [1.538, 6.215, 5.345], [-1.538, 6.214, 7.242], [-6.153, 3.55, 7.242], [1.538, 6.214, 7.242], [3.077, 3.55, 7.242], [-3.076, 3.55, 7.242], [-1.538, 0.886, 7.242], [0.0, 3.55, 7.242], [-3.077, 5.326, 7.851], [1.538, 2.661, 7.852], [-1.538, 2.662, 7.853], [-4.615, 2.662, 7.852], [3.076, 5.327, 7.853], [-7.692, 2.661, 7.853], [0.0, 5.326, 7.854], [-3.076, 5.326, 9.768], [1.539, 2.662, 9.77], [-1.536, 2.661, 9.77], [-4.615, 2.66, 9.769], [3.076, 5.328, 9.77], [-0.001, -0.004, 9.77], [0.001, 5.325, 9.772], [3.078, 3.551, 10.321], [-3.076, 3.55, 10.321], [-6.154, 3.549, 10.324], [-1.538, 0.886, 10.326], [-1.539, 6.212, 10.325], [0.003, 3.549, 10.329], [1.538, 6.215, 10.328], [-3.053, 3.544, 12.546], [3.09, 3.571, 12.55], [-6.155, 3.563, 12.552], [-1.536, 6.232, 12.556], [-1.549, 0.897, 12.56], [0.013, 3.56, 12.567], [1.524, 6.219, 12.563], [-4.6, 4.506, 14.992], [-1.53, 4.399, 15.044], [4.677, 4.455, 15.046], [-3.136, 1.81, 15.029], [1.605, 4.49, 15.104], [-0.039, 7.135, 15.052], [-0.013, 1.826, 15.079], [-1.753, 5.342, 17.792], [0.662, 3.361, 17.704], [1.228, 6.412, 17.635], [-4.557, 4.104, 17.866], [3.525, 4.475, 17.763], [-2.097, 2.269, 17.738], [0.27, 0.303, 17.66], [-0.581, 6.663, 20.315], [1.82, 4.732, 20.323], [-3.882, 2.448, 20.338], [-3.456, 5.509, 20.435], [-1.475, 0.543, 20.35], [-1.046, 3.618, 20.376], [1.341, 1.704, 20.391], [-1.736, 5.226, 23.013], [0.708, 3.358, 22.992], [1.154, 6.377, 22.861], [-4.593, 4.143, 22.947], [3.588, 4.511, 22.992], [-2.117, 2.208, 22.939], [0.278, 0.265, 22.988]]}}], "notes_on_the_results": {"notes": ["at hole barriers under 0.48 eV the Fermi level is inside r²SCAN's own valence band, whose holes may hold the barrier up"]}, "run_times": ["structure search with the learned potential PET-MAD, 2 runs (75 to 175 atoms): 390 to 788 s each on 16 vCPUs (AMD EPYC).", "r²SCAN relaxation in our DFT code, 2 runs (75 to 175 atoms): 91 to 155 s each on 16 vCPUs (AMD EPYC).", "r²SCAN single point in our DFT code (75 atoms): 151 s on 16 vCPUs (AMD EPYC).", "r²SCAN single point in our DFT code (175 atoms): 235 s on 16 vCPUs (Intel Xeon)."]}